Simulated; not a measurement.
{"formula": "C24H16Cd2N18", "space_group": "P-1", "property": "band gap", "method": {"name": "HSE06, without phonons or spin–orbit coupling, but for the values that name the coupling", "program": "dft", "known_error": "In our tests on 150 semiconductors to which it gave 1 to 4 eV, HSE06 missed the measured gap by 0.3 eV on average, and was up to about 1 eV too narrow in ionic ones."}, "notes": ["HSE06's band edges were sought on its k-mesh, at points where the ground state's bands lie at or near their edges, and where its own levels pointed to a narrower gap. So a place that symmetry doesn't fix is usually taken from those bands, and is only rough.", "Coordinates of k are in the reciprocal axes of the conventional cell.", "The remaining notes are on the crystal's structure and ground state.", "r²SCAN makes azides too stable beside N₂. So an azide can seem stable though the real one would release energy by giving off N₂."], "structure": {"cell": {"a": 7.874, "b": 8.635, "c": 9.943, "alpha": 76.7, "beta": 73.88, "gamma": 82.66}, "sites": [["Cd", "2i", 0.2061, 0.3725, 0.469], ["C", "2i", 0.0326, 0.1047, 0.3708], ["C", "2i", 0.0871, 0.1962, 0.1014], ["C", "2i", 0.0951, 0.2191, 0.2337], ["C", "2i", 0.1069, -0.0018, 0.5879], ["C", "2i", 0.1613, 0.3052, 0.9789], ["C", "2i", 0.2493, 0.4444, 0.1268], ["C", "2i", 0.2441, 0.4317, 0.9915], ["C", "2i", 0.2418, 0.007, 0.6643], ["C", "2i", 0.2983, 0.8764, 0.7567], ["C", "2i", 0.4475, 0.1605, 0.6871], ["C", "2i", 0.4317, 0.8921, 0.818], ["C", "2i", 0.4915, 0.9633, 0.2172], ["N", "2i", 0.0811, 0.6422, 0.3884], ["N", "2i", 0.1066, 0.7282, 0.2734], ["N", "2i", 0.1306, 0.0985, 0.4617], ["N", "2i", 0.1328, 0.8131, 0.1619], ["N", "2i", 0.1765, 0.3415, 0.2446], ["N", "2i", 0.2357, 0.5277, 0.6402], ["N", "2i", 0.3168, 0.1474, 0.6299], ["N", "2i", 0.3786, 0.5441, 0.646], ["N", "2i", 0.4821, 0.4414, 0.3379], ["H", "2i", 0.0281, 0.0935, 0.0936], ["H", "2i", 0.1537, 0.291, 0.8754], ["H", "2i", 0.2388, 0.7643, 0.779], ["H", "2i", 0.3165, 0.5384, 0.1419], ["H", "2i", 0.307, 0.5176, 0.8991], ["H", "2i", 0.3858, 0.945, 0.1732], ["H", "2i", 0.4756, 0.7919, 0.8913], ["H", "2i", 0.5062, 0.2746, 0.6557]], "relaxed_in": "r²SCAN+rVV10", "starting_structure": "a measured one from the Crystallography Open Database"}, "values": {"band_gap_eV": 2.7, "gap_type": "indirect", "valence_top_at": "near k = (−0.32, 0.3, 0.01)", "conduction_bottom_at": "zone-boundary point k = (0, 0.5, 0.5)", "least_direct_gap_eV": 2.73, "least_direct_gap_at": "Γ", "band_gap_with_spin_orbit_eV": 2.7}, "ground_state": {"method": "r²SCAN+rVV10", "program": "dft", "energy_above_hull_meV_per_atom": 294, "band_gap_eV": 1.89, "magnetic_order": "none"}, "notes_on_the_results": {"notes": ["Spin–orbit coupling doesn't change the gap in r²SCAN on this structure, and so is taken not to change HSE06's.", "The remaining notes are on the crystal's structure and ground state.", "Its volume ends 6% smaller than in the measured structure from which it began. The calculation leaves out thermal and zero-point expansion."]}, "run_times": {"this_property": ["HSE06 single point with band energies (60 atoms, 18 k-points, bands at 8 k-points): 39 s on 32 vCPUs (AMD EPYC).", "r²SCAN single point, 2 runs (60 atoms): 10 s (18 k-points) and 27 s (75 k-points) on 16 vCPUs (AMD EPYC).", "r²SCAN single point with band energies, 2 runs (60 atoms, 18 k-points): 32 s (bands at 79 k-points) and 33 s (bands at 53 k-points) on 16 vCPUs (AMD EPYC).", "r²SCAN+SOC single point with band energies (60 atoms, 18 k-points, with a search for the band edges over many further k-points): 38 s on 16 vCPUs (AMD EPYC).", "Together these used 58 vCPU-minutes.", "Of these, the runs added for a study of the band edges with spin–orbit coupling (methods run: r²SCAN, r²SCAN+SOC) used 37 vCPU-minutes.", "A calculation may also rest on runs that weren't added for it."]}}